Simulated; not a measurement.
{"formula": "NaSmTe2", "space_group": "R-3m", "property": "electronic permittivity and Born charges", "method": {"name": "HSE06 perturbation theory, with the ions held, on the structure from r²SCAN+rVV10", "program": "our DFT code", "known_error": "In our tests of HSE06 on 19 crystals without moments, the electronic permittivity was typically 2% from the measured one, and at worst 35% too low, but no tested crystal had 4f in the core."}, "notes": ["The indices and the reflectance, at normal incidence, hold well below the gap and above the vibrations, and the polarisability is by Clausius and Mossotti's relation. A single permittivity is a mean over directions, and the single index and the reflectance follow from the mean electronic permittivity. The principal indices are listed lowest first, and the birefringence is their spread.", "Tensors have x along a and y in the plane of a and b, and a Born tensor is that of the atom at its site's listed position, with a row for each direction of the field.", "The structure's stability wasn't tested in HSE06.", "The values leave out spin–orbit coupling.", "The remaining notes are on the crystal's structure and ground state.", "Sm is calculated as trivalent, with its 4f electrons held in the core, so their moment and levels are left out. Its PAW file is pslibrary's, regenerated with an added f projector that was set by agreement with VASP.", "Sm's empty 4f level may really lie below the conduction band, and narrow the gap.", "The gap in r²SCAN+rVV10 is typically 20 to 30% too narrow, by our tests.", "With spin–orbit coupling a gap in r²SCAN+rVV10 is usually too narrow, so it needn't be nearer the real one than the gap without.", "The ground state's values with spin–orbit coupling are our DFT code's without it, plus the changes that VASP finds in r²SCAN, since our DFT code can't add it with our PAW files that hold 4f electrons in the core."], "caution": "Some of these results are doubtful; see the notes after them.", "values": {"electronic_permittivity": 6.61, "refractive_index": 2.57, "principal_refractive_indices": [2.348, 2.676, 2.676], "birefringence": 0.328, "reflectance_below_the_gap": 0.194, "electronic_polarisability_Å3_per_formula_unit": 20.0, "electronic_permittivity_tensor": [[7.16, 0, 0], [0, 7.16, 0], [0, 0, 5.51]], "born_charges_e": [{"site": "Na", "mean": 1.37, "tensor": [[1.16, 0, 0], [0, 1.16, 0], [0, 0, 1.79]]}, {"site": "Sm", "mean": 3.65, "tensor": [[4.46, 0, 0], [0, 4.46, 0], [0, 0, 2.02]]}, {"site": "Te", "mean": -2.51, "tensor": [[-2.81, 0, 0], [0, -2.81, 0], [0, 0, -1.9]]}]}, "structure": {"cell": {"a": 4.469, "c": 22.27}, "sites": [["Na", "3a", 0, 0, 0], ["Sm", "3b", 0, 0, 0.5], ["Te", "6c", 0, 0, 0.2467]], "relaxed_in": "r²SCAN+rVV10", "starting_structure": "a calculated one from the Materials Project"}, "ground_state": {"method": "r²SCAN+rVV10", "program": "our DFT code", "energy_above_hull_meV_per_atom": 0, "magnetic_order_without_4f_moments": "none"}, "notes_on_the_results": {"notes": ["Where the gap without exact exchange is narrow or closed, as it is here, HSE06's electronic permittivity can be far off.", "The remaining notes are on the crystal's structure and ground state.", "The ground state's band edges weren't searched for again with spin–orbit coupling, so its gap with that may be too wide."]}, "run_times": {"this_property": ["Our DFT code, HSE06 single point (4 atoms, 32 k-points): 14 s on 16 vCPUs (Intel Xeon).", "Our DFT code, HSE06 DFPT permittivity and Born charges with their ground state (4 atoms, 32 k-points, 864-point k-mesh for the field's response in a reduced basis, 1,176-point k-mesh for the sum of the electric susceptibility, 3×3×3 k-mesh for the exact exchange in that response): 4.2 min on 32 vCPUs (Intel Xeon).", "Together these used 2.3 vCPU-hours."]}}